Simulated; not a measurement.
{"material": "amorphous SiO₂/largely crystalline HfO₂ with an oxide layer of 50% Ac and 50% Ce, at 3.6×10¹⁴ cations/cm²", "family": "thinner and thicker dipole layers between amorphous silica and largely crystalline hafnia", "design": {"dopant": "Ce", "codopant": "Ac", "share": 50, "cations": 4}, "added_cations_1e14_per_cm2": {"Ac": 1.81, "Ce": 1.81}, "method": "Learned potentials made this structure. NEP89 quenched the two films, and PET-MAD relaxed them, and then, with every mass set to 25 u, melted the middle of the stack at 5000 K, held it at 3200 K for 4.5 ps, cooled it to 1400 K in 9 ps and then to 100 K, and relaxed it. r²SCAN at 500 eV (PAW, Γ point, dipole correction) then relaxed it for up to 12 steps, towards 0.12 eV/Å. Atoms tagged 0 stayed where the potentials put them, and those tagged 2 moved as one body. The undoped stacks' and crystalline oxides' values were calculated beforehand in the DFT code, with the same PAW files. A threshold shift is the vacuum step of a blank, which is the same stack with a layer of HfO₂, less this stack's. The blank's layer has as many cations as this one. What HSE06 adds to the blank is taken from a blank with eight. No cell was tested for whether bonds still join the silica to the hafnia.", "check_against_measurements": "At this dose the method failed its check. With La, Al and Y, mean shifts from the blank were 0.165 V off, where predicting no shift gives 0.166, though the three came out in the measured order. From the stack with no layer, which wasn't the check's zero, they were 0.05 V off. The measured values were interpolated or scaled from other doses, and the other elements and quantities are unchecked at this one. No measured shift was compared for Ac. No measured shift was compared for Ce.", "limits": "There is no silicon channel, gate metal or fixed charge, and the layer was put at the interface by hand. The potentials have no explicit long-range electrostatics. PET-MAD's energies favour large dipoles more than r²SCAN's do, so it probably exaggerates differences between layers. The slab's free faces can set its gap. The melt's height is fixed by an assumed volume for each oxide, which the added thickness mostly repeats.", "note": "This is one small glass. Its step scatters from glass to glass by 0.6 to 1.2 V, depending on the layer, so only the mean of many is a prediction. A state's shares are as the DFT code divides it among the atoms, and another division would give other shares.", "zero_of_the_shifts": "The blank only adds HfO₂ to HfO₂, which should shift nothing, yet its vacuum step lies 0.21 ± 0.05 V from that of the stack with no layer, for an unknown cause. So the zero of these shifts is unsure by about that much, and those from the blank were mostly more negative than the measured ones.", "threshold_shift_of_all_cells_V": {"mean": -0.385, "standard_error": 0.079, "cells": 124, "mean_from_the_stack_with_no_layer": -0.179}, "r2SCAN": {"vacuum_step_hafnia_less_silica_eV": -1.2, "slab_gap_eV": 1.236, "highest_filled_state_shares": {"O": 0.95, "Si": 0.0, "Hf": 0.05, "Ac": 0.0, "Ce": 0.0}, "lowest_empty_state_shares": {"O": 0.05, "Si": 0.0, "Hf": 0.0, "Ac": 0.0, "Ce": 0.95}, "threshold_shift_V": -0.461, "largest_force_left_eV_per_angstrom": 0.105, "dopants": {"Ac": {"effective_coordination_number": 6.32, "oxygen_bond_angstrom": 2.568, "share_of_its_oxygens_on_Si": 0.08, "share_of_its_oxygens_on_Hf": 0.92}, "Ce": {"effective_coordination_number": 4.49, "oxygen_bond_angstrom": 2.22, "share_of_its_oxygens_on_Si": 0.5, "share_of_its_oxygens_on_Hf": 0.6}}, "Si_O_Si_bridges": 44, "oxygens_on_one_Si": 8, "O_O_bonds": 0}, "structure_from_the_learned_potentials": {"cell_angstrom": [10.5, 10.5, 28.0], "elements": "O Si O O O O Si O O O Si O O O Si O O Si O Si O Si O O O Si O Si Si O Si Si O O O O Si O O O O O Si O O O O O Si Si Si Si O O O O O O O O Si O O Si Si Si O O Si O Si O O Hf O Hf Hf Hf Hf O Hf O Hf Hf O O Hf O Hf O Hf O Hf O O Hf O O O Hf O Hf O O O O O O O O O O Hf O O O O O O O O O O O Hf Hf Hf O Hf O O Hf O O O O Hf O Hf O Hf O O O Ac O O O Ac Ce O Ce O O O", "tags": "01010000100110100100010101110100001000111101111011010101101111101001001111221122122112121211222211111221222112212122211112221221111212111222212111111111111", "positions_angstrom": [[2.121, 7.28, 5.153], [6.484, 9.404, 9.652], [10.264, 1.556, 7.888], [5.028, 3.076, 13.494], [2.691, 8.242, 7.642], [8.355, 8.876, 6.708], [4.831, 10.38, 6.037], [0.05, 10.174, 5.927], [8.621, 9.364, 13.119], [6.27, 8.581, 8.276], [0.687, 0.964, 6.664], [2.466, 9.267, 10.884], [1.401, 2.509, 9.847], [10.127, 7.461, 5.524], [1.289, 8.224, 11.098], [0.096, 8.623, 7.94], [5.405, 4.219, 6.303], [5.103, 5.592, 10.14], [1.073, 3.748, 7.493], [0.381, 2.865, 8.647], [3.674, 9.359, 5.458], [8.451, 3.466, 10.254], [3.021, 3.514, 5.63], [7.792, 9.039, 10.536], [0.8, 4.905, 5.169], [4.787, 2.947, 11.914], [8.323, 6.396, 15.691], [3.314, 10.324, 13.924], [0.868, 6.426, 5.737], [5.179, 4.202, 10.967], [1.425, 3.586, 5.918], [3.498, 0.993, 8.259], [4.831, 1.484, 5.563], [4.603, 10.494, 7.629], [6.771, 0.459, 9.261], [6.742, 6.724, 6.546], [9.913, 8.779, 6.478], [4.023, 2.496, 7.862], [3.513, 0.792, 9.836], [1.552, 4.656, 11.39], [8.381, 1.957, 10.976], [8.209, 4.612, 11.332], [6.857, 8.356, 6.79], [3.675, 6.194, 10.685], [1.698, 7.168, 12.249], [9.72, 3.761, 9.335], [6.397, 6.46, 10.623], [1.055, 6.288, 7.356], [2.565, 5.829, 11.862], [7.501, 6.008, 11.734], [1.317, 7.613, 8.246], [8.84, 8.639, 11.706], [0.813, 2.128, 5.515], [10.4, 9.02, 11.334], [2.126, 0.716, 7.407], [3.877, 0.25, 12.446], [3.174, 2.727, 11.825], [6.137, 9.443, 5.794], [7.113, 3.126, 9.347], [1.235, 7.274, 9.791], [3.801, 10.154, 10.955], [0.637, 2.32, 12.413], [3.257, 5.486, 13.288], [5.452, 5.758, 6.916], [6.91, 1.734, 10.202], [3.242, 7.932, 6.125], [4.287, 6.706, 6.31], [5.133, 9.317, 10.555], [4.372, 2.923, 6.318], [5.309, 5.519, 8.523], [1.647, 3.025, 11.376], [8.74, 7.036, 11.82], [4.429, 4.64, 19.097], [8.6, 5.893, 17.585], [2.611, 3.413, 20.826], [4.361, 4.827, 21.312], [6.822, 5.23, 14.971], [9.958, 3.221, 18.818], [4.361, 10.074, 21.325], [6.115, 5.939, 21.031], [6.002, 8.822, 18.694], [9.61, 3.409, 20.83], [0.861, 4.824, 21.312], [4.541, 5.759, 17.266], [2.986, 4.423, 16.986], [2.611, 0.687, 21.029], [9.362, 8.889, 18.614], [4.36, 8.7, 22.797], [0.759, 0.664, 17.271], [7.857, 3.452, 22.784], [4.109, 0.469, 17.267], [8.014, 4.452, 19.209], [9.612, 2.158, 22.414], [2.61, 8.661, 20.842], [4.357, 3.455, 22.782], [0.862, 10.072, 21.325], [2.584, 1.945, 16.832], [7.615, 7.706, 17.966], [1.124, 1.991, 18.838], [3.963, 6.944, 14.59], [4.372, 9.991, 19.147], [7.863, 4.825, 21.315], [0.86, 6.259, 22.842], [7.734, 9.912, 19.253], [4.362, 1.016, 22.842], [6.108, 3.414, 20.828], [6.108, 8.662, 20.842], [1.0, 4.538, 19.183], [5.774, 9.807, 16.926], [0.862, 1.015, 22.844], [0.864, 3.453, 22.782], [1.684, 10.408, 13.928], [2.611, 7.406, 22.421], [6.463, 5.009, 17.278], [7.866, 6.258, 22.845], [9.611, 0.682, 21.034], [6.113, 0.687, 21.031], [3.051, 6.931, 16.287], [10.144, 7.033, 18.237], [7.847, 3.613, 14.832], [0.646, 9.796, 19.11], [9.612, 5.937, 21.027], [9.609, 8.658, 20.84], [4.361, 6.26, 22.841], [6.173, 3.416, 18.653], [7.86, 10.072, 21.327], [6.111, 2.163, 22.412], [6.738, 5.968, 13.144], [2.71, 3.251, 18.579], [6.895, 2.255, 17.294], [4.498, 2.135, 18.499], [2.612, 2.163, 22.411], [2.432, 9.878, 17.143], [2.61, 5.939, 21.026], [9.48, 4.1, 17.079], [8.297, 0.734, 14.869], [8.528, 2.275, 16.111], [7.861, 1.013, 22.847], [9.613, 7.405, 22.421], [0.861, 8.7, 22.797], [6.113, 7.408, 22.423], [5.704, 7.126, 15.525], [7.856, 8.699, 22.798], [9.786, 9.588, 16.8], [7.587, 8.94, 15.394], [0.107, 1.673, 15.545], [4.011, 0.788, 15.059], [4.773, 4.883, 15.313], [2.162, 7.875, 18.459], [3.449, 3.179, 14.975], [4.641, 7.322, 18.507], [10.212, 0.737, 13.623], [5.702, 1.757, 11.27], [3.831, 8.802, 14.08], [9.406, 1.536, 17.891]]}, "structure_after_r2SCAN": {"cell_angstrom": [10.5, 10.5, 28.0], "elements": "O Si O O O O Si O O O Si O O O Si O O Si O Si O Si O O O Si O Si Si O Si Si O O O O Si O O O O O Si O O O O O Si Si Si Si O O O O O O O O Si O O Si Si Si O O Si O Si O O Hf O Hf Hf Hf Hf O Hf O Hf Hf O O Hf O Hf O Hf O Hf O O Hf O O O Hf O Hf O O O O O O O O O O Hf O O O O O O O O O O O Hf Hf Hf O Hf O O Hf O O O O Hf O Hf O Hf O O O Ac O O O Ac Ce O Ce O O O", "tags": "01010000100110100100010101110100001000111101111011010101101111101001001111221122122112121211222211111221222112212122211112221221111212111222212111111111111", "positions_angstrom": [[2.121, 7.28, 5.153], [6.599, 9.443, 9.598], [10.264, 1.556, 7.888], [5.174, 2.969, 13.367], [2.691, 8.242, 7.642], [8.355, 8.876, 6.708], [4.831, 10.38, 6.037], [0.05, 10.174, 5.927], [8.779, 9.349, 13.029], [6.27, 8.581, 8.276], [0.687, 0.964, 6.664], [2.664, 9.157, 10.966], [1.437, 2.513, 9.815], [10.127, 7.461, 5.524], [1.428, 8.176, 11.109], [0.096, 8.623, 7.94], [5.405, 4.219, 6.303], [5.135, 5.608, 10.135], [1.073, 3.748, 7.493], [0.381, 2.865, 8.647], [3.674, 9.359, 5.458], [8.471, 3.506, 10.213], [3.021, 3.514, 5.63], [7.946, 9.097, 10.433], [0.8, 4.905, 5.169], [4.869, 2.9, 11.792], [8.776, 6.379, 15.566], [3.684, 10.262, 13.916], [0.868, 6.426, 5.737], [5.258, 4.21, 10.931], [1.425, 3.586, 5.918], [3.498, 0.993, 8.259], [4.831, 1.484, 5.563], [4.603, 10.494, 7.629], [6.884, 0.472, 9.112], [6.742, 6.724, 6.546], [9.913, 8.779, 6.478], [4.023, 2.496, 7.862], [3.498, 0.737, 9.826], [1.62, 4.615, 11.46], [8.407, 1.984, 10.876], [8.199, 4.625, 11.313], [6.857, 8.356, 6.79], [3.711, 6.182, 10.708], [1.749, 7.108, 12.274], [9.769, 3.81, 9.342], [6.416, 6.5, 10.616], [1.055, 6.288, 7.356], [2.644, 5.785, 11.913], [7.562, 6.06, 11.683], [1.317, 7.613, 8.246], [8.98, 8.661, 11.602], [0.813, 2.128, 5.515], [10.562, 9.031, 11.299], [2.126, 0.716, 7.407], [4.065, 0.279, 12.412], [3.268, 2.698, 11.731], [6.137, 9.443, 5.794], [7.175, 3.178, 9.237], [1.302, 7.262, 9.787], [3.929, 10.143, 10.943], [0.771, 2.213, 12.375], [3.428, 5.447, 13.296], [5.452, 5.758, 6.916], [6.982, 1.757, 10.043], [3.242, 7.932, 6.125], [4.287, 6.706, 6.31], [5.289, 9.366, 10.544], [4.372, 2.923, 6.318], [5.309, 5.519, 8.523], [1.728, 2.991, 11.345], [8.833, 7.053, 11.67], [4.928, 4.663, 18.987], [9.072, 5.91, 17.48], [3.108, 3.433, 20.722], [4.858, 4.847, 21.208], [7.273, 5.192, 14.915], [10.445, 3.249, 18.719], [4.858, 10.095, 21.222], [6.612, 5.959, 20.928], [6.484, 8.835, 18.613], [10.106, 3.43, 20.726], [1.358, 4.845, 21.208], [5.035, 5.801, 17.14], [3.454, 4.44, 16.883], [3.107, 0.707, 20.926], [9.838, 8.901, 18.504], [4.856, 8.721, 22.694], [1.224, 0.66, 17.188], [8.354, 3.472, 22.681], [4.602, 0.485, 17.188], [8.504, 4.496, 19.096], [10.108, 2.179, 22.31], [3.107, 8.681, 20.738], [4.854, 3.475, 22.679], [1.359, 10.093, 21.222], [3.052, 1.991, 16.726], [8.078, 7.72, 17.844], [1.614, 2.016, 18.729], [4.435, 6.887, 14.449], [4.864, 10.012, 19.052], [8.36, 4.845, 21.212], [1.357, 6.279, 22.739], [8.22, 9.922, 19.152], [4.858, 1.036, 22.738], [6.605, 3.435, 20.724], [6.605, 8.683, 20.738], [1.493, 4.562, 19.073], [6.24, 9.818, 16.842], [1.358, 1.035, 22.74], [1.36, 3.474, 22.679], [2.054, 10.277, 14.028], [3.108, 7.426, 22.318], [6.945, 4.994, 17.132], [8.363, 6.279, 22.742], [10.108, 0.702, 20.931], [6.61, 0.708, 20.928], [3.518, 6.906, 16.132], [10.603, 7.041, 18.133], [8.286, 3.588, 14.687], [1.112, 9.824, 19.002], [10.109, 5.957, 20.924], [10.106, 8.679, 20.737], [4.858, 6.28, 22.738], [6.651, 3.44, 18.56], [8.356, 10.093, 21.224], [6.608, 2.183, 22.309], [6.873, 6.066, 13.142], [3.189, 3.283, 18.502], [7.377, 2.275, 17.208], [4.973, 2.17, 18.381], [3.109, 2.184, 22.308], [2.919, 9.921, 17.066], [3.106, 5.96, 20.923], [9.946, 4.11, 16.961], [8.757, 0.728, 14.82], [9.001, 2.313, 16.035], [8.358, 1.034, 22.744], [10.109, 7.426, 22.318], [1.358, 8.721, 22.694], [6.61, 7.428, 22.319], [6.107, 7.047, 15.558], [8.353, 8.719, 22.695], [10.282, 9.611, 16.696], [7.956, 8.864, 15.325], [0.558, 1.697, 15.458], [4.414, 0.747, 14.999], [5.21, 4.801, 15.178], [2.648, 7.902, 18.358], [3.745, 3.213, 14.937], [5.128, 7.333, 18.396], [10.566, 0.591, 13.638], [5.735, 1.738, 11.06], [4.29, 8.754, 13.959], [9.884, 1.564, 17.81]]}, "run_times": ["melt and quench of 2 cells with the learned potential PET-MAD, 64 runs (155 atoms): 1,849 to 4,348 s each on 4 vCPUs (AMD EPYC, Intel Xeon).", "r²SCAN relaxation, 128 runs (155 atoms): 403 to 8,822 s each on 16 vCPUs (AMD EPYC, Intel Xeon).", "HSE06 single point, 4 runs (155 atoms): 722 to 1,228 s each on 16 vCPUs (AMD EPYC, Intel Xeon)."]}